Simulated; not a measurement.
{"formula": "TiPd3", "space_group": "Pm-3m", "property": "surface energy and work function", "of": {"face": "(1 1 0)", "termination": "half a plane of Pd, with TiPd at 1.38 Å beneath it as cut"}, "method": {"name": "r²SCAN on a slab", "program": "dft", "known_error": "In our r²SCAN tests, work functions were 0.2 eV too low on average and up to 0.7 (37 faces of 16 crystals), and five elements' mean surface energies within 21% of measurement; compounds' are untested."}, "notes": ["The surface stress is rough: in our test on one face of a metal, it went from 0.8 to 1.9 N/m with the mesh and the thickness.", "The cut leaves half of one plane on each side, and a face that ends in a whole plane can have very different values.", "The cut breaks 28.0 Pd–Pd (2.75 Å) and 28.0 Ti–Pd (2.75 Å) bonds per nm², for the two new faces together.", "The slab is bare and stoichiometric. A learned potential (PET-OMat) chose its cut and starting positions, from which r²SCAN relaxed it. A reconstruction may have been missed, and no other thickness was tried.", "The remaining notes are on the crystal's structure and ground state.", "A real form can lie above another if it is made at high pressure or temperature. DFT can also misrank two forms, as r²SCAN puts rutile above anatase, and hcp Co above bcc."], "caution": "The crystal's structure or ground state is in some doubt; see the notes after the results.", "values": {"surface_energy_J_per_m2": 2.07, "work_function_eV": 4.36, "tensile_surface_stress_averaged_over_directions_N_per_m": 0.8, "outer_atoms_move_out_from_slab_middle_A": {"Pd": -0.11}}, "structure": {"cell": {"a": 3.893}, "sites": [["Ti", "1a", 0, 0, 0], ["Pd", "3c", 0, 0.5, 0.5]], "relaxed_in": "r²SCAN", "starting_structure": "a calculated one from the Materials Project", "slab": {"atoms": 48, "thickness_A": 16.5, "surface_cell": {"a": 5.51, "b": 7.79, "gamma": 90.0}}}, "ground_state": {"method": "r²SCAN", "program": "dft", "energy_above_hull_meV_per_atom": 9, "magnetic_order": "none"}, "notes_on_the_results": {"notes": ["Another cut of this face gives 2.09 J/m², as the mean of its two sides.", "The remaining notes are on the crystal's structure and ground state.", "The crystal lies 9 meV per atom above another structure of this formula, one from the Materials Project in space group P6_3/mmc."]}, "run_times": {"this_property": ["The learned potential PET-OMat, first guess at the structure, which DFT may not use (4 atoms): 14 s on 4 vCPUs (AMD EPYC).", "The learned potential PET-OMat, screening and relaxations of candidate slabs, 3 runs (at most 112 atoms): from 32 s (1 face) to 1.8 min (8 faces) on 16 vCPUs, summing to 3.0 min.", "r²SCAN relaxation in a fixed cell, 5 runs (cell with vacuum): from 13 s (16 atoms, 100 k-points, 4 steps) to 53 s (48 atoms, 35 k-points, 5 steps) on 16 vCPUs (AMD EPYC), summing to 2.5 min.", "r²SCAN single point, 4 runs (cell with vacuum): from 12 s (28 atoms, 100 k-points) to 3.2 min (48 atoms, 70 k-points) on 16 vCPUs, summing to 4.7 min.", "r²SCAN single point, 6 runs: from 13 s (4 atoms, 3,332 k-points) to 48 s (16 atoms, 196 k-points, cell with vacuum) on 4 vCPUs (AMD EPYC), summing to 2.9 min.", "Together these used 2.9 vCPU-hours.", "These runs were for 5 cuts of its faces together."]}}